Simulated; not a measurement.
{"formula": "ZnSnSbAs", "space_group": "Cc", "property": "point defect", "of": {"defect": "Al on Sn's site"}, "method": {"name": "r²SCAN+rVV10 supercell at one k-point, searched from several starting structures in PBEsol, corrected for its size, and set against HSE06's band edges", "program": "VASP 6.6.1, with our DFT code for the band edges and the permittivity, and pydefect 0.10.1 for the correction", "known_error": "Twenty-four acceptors' levels were 0.26 eV from measured ones on average, and mostly too deep; formation energies were 0.5 eV off for Schottky and Frenkel pairs, nearly all in halides, and a like calculation of neutral oxygen vacancies was 0.8 eV off."}, "notes": ["Charges from +1 to −1 were calculated, in a supercell of 48 atoms whose images lie 11.3 Å apart. There, at one mean-value k-point, away from Γ, VASP relaxed seven defect structures with PBEsol, and then, with r²SCAN+rVV10, the best at each charge that the defect held. A relaxation stops, often at its first step in the second functional, once it is predicted to gain under 4 meV more in the first or 8 meV in the second, and that gain is counted. One that runs out of steps may have up to 50 meV left. The size correction (after Kumagai and Oba) uses a static permittivity of 14.4 to 17.0 by axis, from our DFT code's perturbation theory with r²SCAN. That functional gives this crystal a direct gap of only 0.19 eV, so the permittivity is a rough one, from a coarse k-mesh that avoids the points of high symmetry.", "Only the nearest neighbours are listed, so longer bonds may be left out.", "The remaining notes are on the crystal's structure and ground state.", "The ground state's two gaps alone don't show whether spin–orbit coupling has inverted the bands.", "With spin–orbit coupling a gap in r²SCAN+rVV10 is usually too narrow, unless the bands are inverted, so it needn't be nearer the real one than the gap without."], "caution": "The crystal's structure or ground state is in some doubt; see the notes after the results.", "structure": {"cell": {"a": 8.575, "b": 8.574, "c": 7.418, "beta": 125.18}, "sites": [["Zn", "4a", 0, 0.1393, 0], ["Sn", "4a", 0.025, 0.3851, 0.5], ["Sb", "4a", 0.1249, 0.1114, 0.7507], ["As", "4a", 0.1498, 0.3632, 0.2494]], "relaxed_in": "r²SCAN+rVV10", "starting_structure": "a calculated one from the Open Quantum Materials Database"}, "values": {"host_band_gap_eV": 0.51, "stable_charges": [0, -1], "transition_levels": [{"charges": "0/-1", "above_valence_band_eV": 0.01, "below_conduction_band_eV": 0.5, "kind": "shallow acceptor"}], "formation_energy_with_fermi_level_at_valence_band_top_eV": {"0": 0.42, "-1": 0.44}, "formation_energy_with_fermi_level_in_mid_gap_eV": 0.18, "growth_for_these_energies": {"favours_the_defect": "most", "chemical_potentials_from_elements_at_0_K_eV": {"Al": -0.84, "Sn": -0.16}, "in_equilibrium_with": ["the phases into which the crystal would decompose, in its place", "solid ZnSnAs₂ from the Materials Project", "solid ZnSnSb₂ from the Materials Project", "solid AlAs from the Materials Project", "solid Zn₃As₂ from the Materials Project", "solid ZnSb₂ (structure by analogy)"]}}, "ground_state": {"method": "r²SCAN+rVV10", "program": "our DFT code", "energy_above_hull_meV_per_atom": 12, "magnetic_order": "none"}, "notes_on_the_results": {"notes": ["Aligned by the mean electrostatic potential, HSE06's valence-band top lies 0.14 eV below r²SCAN+rVV10's, and its conduction-band bottom 0.20 eV above r²SCAN+rVV10's, whose gap is 0.17 eV with the supercell's settings. These values leave out spin–orbit coupling, which narrows the ground state's gap by 0.11 eV. Unless it is said below, a deep level stays put while those edges move, so its depth changes by that edge's shift.", "The level (0/−1) is shallow: no deeper state of its hole was found by a search that began in PBEsol, and a hydrogen-like model with a calculated band mass of 0.27 free-electron masses binds it by roughly 0.015 eV.", "At a charge of −1, it has 2 As at 2.47 Å and 2 Sb at 2.67 Å, where Sn had 2 As at 2.63 Å and 2 Sb at 2.81 Å.", "These energies put the crystal 12 meV per atom above its competing phases of other formulas, which is within the functional's error, so it is taken as level with them, which narrows the chemical potentials' range or fixes them.", "With the Fermi level less than 0.07 eV below the conduction-band bottom its energy is below zero, so it would form until it had pushed the Fermi level back.", "The remaining notes are on the crystal's structure and ground state.", "In r²SCAN+rVV10, a gap as narrow as this crystal's is often half the real one, or less."]}, "run_times": {"this_property": ["Our DFT code, r²SCAN single point, 2 runs (8 atoms): 11 s (45 k-points) and 29 s (180 k-points) on 4 vCPUs (AMD EPYC).", "Our DFT code, r²SCAN single point with band energies (8 atoms, 5×5×5 k-mesh, bands at 194 k-points): 17 s on 16 vCPUs (AMD EPYC).", "Our DFT code, r²SCAN single point with band energies, 2 runs (8 atoms, 5×5×5 k-mesh): 19 s (bands at 5 k-points) and 26 s (bands at 20 k-points) on 4 vCPUs (AMD EPYC).", "Our DFT code, HSE06 single point with band energies, 2 runs (8 atoms, 75 k-points): 2.2 min (bands at 3 k-points) and 3.0 min (bands at 5 k-points) on 16 vCPUs (AMD EPYC).", "Our DFT code, r²SCAN single point with band energies (8 atoms, 75 k-points, bands at 4 k-points): 13 s on 4 vCPUs (AMD EPYC).", "Our DFT code, r²SCAN DFPT permittivity and Born charges with their ground state (8 atoms, 36 k-points): 1.9 min on 16 vCPUs (AMD EPYC).", "Our DFT code, r²SCAN DFPT Γ-point phonons with their ground state (8 atoms, 36 k-points): 28 s on 16 vCPUs (AMD EPYC).", "pydefect, finite-size charge corrections, 6 runs: 2 to 3 s each on 4 vCPUs (AMD EPYC), summing to 13 s.", "Its runs, timed or not, include those on the perfect crystal, and any on an element, but not those behind its hull of competing phases."]}}